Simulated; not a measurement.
{"formula": "TiFeIrAl", "space_group": "F-43m", "property": "band gap", "method": {"name": "HSE06, without phonons or spin–orbit coupling, but for the values that name the coupling", "program": "dft", "known_error": "In our tests on eight compounds of Cr, Fe, Co or Ni without moments, HSE06's gap was always wider than the measured one, by 0.5 to 2.3 eV, about as much as it lay above plain r²SCAN's."}, "notes": ["In our tests on eight semiconductors of Ru or Ir, HSE06's gaps were 0.3 eV wider than measured on average, and r²SCAN's were the nearer in six.", "The change that spin–orbit coupling makes to the gap is from HSE06 made self-consistent with it."], "values": {"band_gap_eV": 1.62, "gap_type": "indirect", "valence_top_at": "Γ", "conduction_bottom_at": "X", "least_direct_gap_eV": 1.75, "least_direct_gap_at": "Γ", "band_gap_with_spin_orbit_eV": 1.55, "least_direct_gap_with_spin_orbit_eV": 1.7}, "structure": {"cell": {"a": 5.946}, "sites": [["Ti", "4a", 0, 0, 0], ["Fe", "4c", 0.25, 0.25, 0.25], ["Ir", "4d", 0.75, 0.75, 0.75], ["Al", "4b", 0.5, 0.5, 0.5]], "relaxed_in": "r²SCAN", "starting_structure": "a calculated one from the Open Quantum Materials Database"}, "ground_state": {"method": "r²SCAN", "program": "dft", "energy_above_hull_meV_per_atom": 0, "band_gap_eV": 0.6, "band_gap_with_spin_orbit_eV": 0.58, "magnetic_order": "none"}, "run_times": {"this_property": ["HSE06 single point with band energies (4 atoms, 7×7×7 k-mesh, bands at 2 k-points): 15 s on 16 vCPUs (AMD EPYC).", "HSE06 single point (4 atoms, 4×4×4 k-mesh): 5 s on 16 vCPUs (AMD EPYC).", "HSE06+SOC single point (4 atoms, 4×4×4 k-mesh): 17 s on 16 vCPUs (AMD EPYC).", "Together these used 9.9 vCPU-minutes."]}}